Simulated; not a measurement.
{"formula": "Ca2Y2Pd3", "space_group": "R-3m", "property": "Bader charges", "method": {"name": "r²SCAN, with Bader's analysis of the density", "program": "our DFT code", "known_error": "In our tests on over 100 crystals, our DFT code's and VASP's mean charges of an element differed by 0.01 e in the median, and by about 0.3 e at most, in perchlorates, where our DFT code's match a calculation with all the electrons."}, "notes": ["Sites are numbered by element in the order of the structure's list, and are given only where an element's atoms differ by 0.05 e or more.", "A Bader charge is not an oxidation state: in a salt it's usually smaller, and in an alloy it also counts how the atoms share the space.", "Our own script averages the atoms' charges, and gives any maximum of the density on a bond between two like atoms of a non-metal or metalloid to those atoms.", "Electrons between the atoms, as in an electride, count as an atom's unless the density has a maximum there."], "values": {"mean_charges_e": {"Ca": 1.27, "Y": 1.58, "Pd": -1.9}, "charges_of_unlike_sites_e": {"Pd1": -1.48, "Pd2": -2.11}, "mean_basin_volumes_Å3": {"Ca": 16.6, "Y": 17.0, "Pd": 34.5}}, "structure": {"cell": {"a": 4.894, "c": 24.724}, "sites": [["Ca", "6c", 0, 0, 0.1262], ["Y", "6c", 0, 0, 0.3759], ["Pd", "3a", 0, 0, 0], ["Pd", "6c", 0, 0, 0.2583]], "relaxed_in": "r²SCAN", "starting_structure": "a calculated one from the Alexandria database"}, "ground_state": {"method": "r²SCAN", "program": "our DFT code", "energy_above_hull_meV_per_atom": 55, "magnetic_order": "none"}, "run_times": {"this_property": ["Our DFT code, r²SCAN single point with Bader charges (7 atoms, 500 k-points): 13 s on 4 vCPUs (AMD EPYC)."]}}